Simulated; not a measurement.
{"formula": "Ac2MnNpO8", "space_group": "P-1", "property": "refractive index and optical absorption", "method": {"name": "r²SCAN by independent particles, moved to HSE06's gap, without excitons, local fields, phonons or spin–orbit coupling", "program": "dft", "known_error": "We have no test on magnets, and in our tests on 54 other crystals with direct gaps over 1.2 eV, it missed the refractive index measured below the gap by 3% on average."}, "notes": ["Spin–orbit coupling, which is left out, narrows the band gap by an estimated 0.08 eV, and may move the onsets by as much.", "The onsets share the error of HSE06's gap. In our tests on 44 magnetic insulators of 3d metals, HSE06 missed the measured gap, mostly an edge of absorption, by 0.7 eV on average, and was usually too wide.", "The remaining notes are on the crystal's structure and ground state.", "r²SCAN can choose the wrong magnetic order, or give one to a crystal that really has none."], "caution": "Some of these results are doubtful; see the notes after them.", "structure": {"cell": {"a": 4.46, "b": 5.452, "c": 7.774, "alpha": 80.67, "beta": 85.86, "gamma": 81.06}, "sites": [["Mn", "1a", 0, 0, 0], ["Ac", "2i", 0.4568, 0.4403, 0.7658], ["Np", "1b", 0, 0, 0.5], ["O", "2i", 0.0261, 0.1608, 0.7585], ["O", "2i", 0.095, 0.2807, 0.3385], ["O", "2i", 0.3227, 0.7531, 0.9607], ["O", "2i", 0.3941, 0.7909, 0.4918]], "relaxed_in": "r²SCAN", "starting_structure": "a calculated one from the Alexandria database"}, "values": {"refractive_index_at_long_wavelengths": 2.15, "electronic_permittivity": 4.64, "refractive_index_at_589_nm": 2.26, "refractive_index_at_589_nm_by_polarisation": {"at 40° from a": 2.09, "at 50° from a": 2.34, "at 24° from c": 2.35}, "birefringence_at_long_wavelengths": 0.238, "birefringence_at_589_nm": 0.265, "abbe_number": null, "onset_of_direct_absorption_at_1_per_μm_eV": 2.45, "onset_above_band_gap_eV": 0.04, "onset_of_direct_absorption_at_10_per_μm_eV": 3.43, "direct_absorption_at_589_nm_per_μm": 0, "efficiency_of_an_ideal_solar_cell_0.5_μm_thick_by_direct_absorption_percent": 10.1}, "ground_state": {"method": "r²SCAN", "program": "dft", "energy_above_hull_meV_per_atom": 150, "magnetic_order": "antiferromagnetic"}, "notes_on_the_results": {"notes": ["Every transition is moved up by 1.80 eV, which makes the least direct gap 2.43 eV, as in HSE06. That is also its band gap, to within 0.02 eV.", "The transition across r²SCAN's least direct gap is forbidden or nearly so: its Kane energy 2|p|²/m is under 0.01 eV. No transition at that point up to 3.0 eV higher has a mean Kane energy of 1 eV.", "Some polarisation reaches 1 per μm at 2.43 eV, and at 3.12 eV all of them do, a spread of 0.69 eV. The first polarisation lies at 23° from c and the last at 44° from a, 71° apart. In between, the strongest absorption falls back to 0.01 per μm, at 2.82 eV.", "Up to 9 eV, the mean ε₂, smoothed by 0.1 eV, has peaks of 0.28 at 2.6 eV, 3.2 at 4.7 eV, 3.4 at 6.6 eV and 3.8 at 8.4 eV.", "The mean index rises by 0.0728 from 656 to 486 nm, for an Abbe number of 17.3, which doesn't count, since the crystal absorbs at or near those wavelengths.", "Sunlight (AM1.5G) offers 7.4 mA/cm² above the band gap of 2.41 eV, of which a film 500 nm thick on a mirror, with no reflection at its front, absorbs 5.2. With only the radiative loss of a perfect absorber with that gap, a film's efficiency would be 10.1%. That is as uncertain as the absorption near the edge.", "The shift exceeds the gap that it corrects, so the strength of the absorption near the edge is uncertain. Where that absorption is strong, the index is uncertain too, even at long wavelengths. In a magnet one shift for all transitions is crude, and those within an ion's own shell, which colour many such crystals, are missing. If p, d or f levels of Np form a band edge, spin–orbit coupling mixes them, which can brighten a weak or forbidden transition, though not one that parity forbids, and can shrink the spread between polarisations. r²SCAN misplaces the f levels of Np, so the transitions from or to them are unreliable.", "The remaining notes are on the crystal's structure and ground state.", "Without a U, the gap in r²SCAN of a compound with moments on an open d shell can be several times too narrow."]}, "run_times": {"this_property": ["HSE06 single point with band energies (24 atoms, 12 k-points, bands at 8 k-points, spin-polarised): 8.5 min on 32 vCPUs (Intel Xeon).", "r²SCAN single point with independent-particle optics, 2 runs (24 atoms, 128 k-points, spin-polarised): 1.8 min (1 k-point for the optics, 114 empty bands) and 55 min (159 empty bands, k·p interpolation between the k-points) on 16 vCPUs (Intel Xeon).", "Together these used 20 vCPU-hours."]}}